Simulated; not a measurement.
{"formula": "Ti2(PO4)2(SeO4)", "space_group": "Cc", "property": "refractive index and optical absorption", "method": {"name": "r²SCAN by independent particles, moved to HSE06's gap, without excitons, local fields, phonons or spin–orbit coupling", "program": "dft", "known_error": "In our tests on 54 crystals with direct gaps over 1.2 eV, it missed the refractive index measured below the gap by 3% on average, while Abbe numbers were about a quarter too high, and absorption near the edge was often only half the measured."}, "notes": ["The onsets share the error of HSE06's gap. In our tests on 35 oxides of early transition metals to which it gave over 4 eV, HSE06's gap was always wider than the measured one, mostly an edge of absorption, by 1.0 eV on average.", "Coordinates of k are in the reciprocal axes of the conventional cell.", "The remaining notes are on the crystal's structure and ground state.", "In a wide-gap oxide of Ti, V, Nb, Ta, Mo or W, the gap in r²SCAN is typically 0 to 15% below the measured edge of absorption, by our tests."], "structure": {"cell": {"a": 14.808, "b": 8.633, "c": 8.859, "beta": 123.96}, "sites": [["Ti", "4a", 0, 0.2298, 0], ["Ti", "4a", 0.2181, 0.2551, 0.6437], ["P", "4a", 0.1133, 0.0237, 0.8265], ["P", "4a", 0.2492, 0.396, 0.3278], ["Se", "4a", 0.4589, 0.0944, 0.8023], ["O", "4a", 0.0258, 0.0764, 0.167], ["O", "4a", 0.05, 0.1217, 0.8828], ["O", "4a", 0.0668, 0.3181, 0.4673], ["O", "4a", 0.1441, 0.3203, 0.1735], ["O", "4a", 0.1674, 0.1298, 0.7629], ["O", "4a", 0.1955, 0.0779, 0.484], ["O", "4a", 0.2425, 0.4279, 0.7924], ["O", "4a", 0.2624, 0.3711, 0.5114], ["O", "4a", 0.3496, 0.3319, 0.3394], ["O", "4a", 0.3629, 0.1695, 0.8191], ["O", "4a", 0.4382, 0.123, 0.6037], ["O", "4a", 0.4653, 0.0925, 0.3263]], "relaxed_in": "r²SCAN", "starting_structure": "a guess, made by putting other elements into another crystal's structure, and relaxing or resizing it with learned potentials"}, "values": {"refractive_index_at_long_wavelengths": 1.84, "electronic_permittivity": 3.37, "refractive_index_at_589_nm": 1.89, "refractive_index_at_589_nm_by_polarisation": {"at 50° from a": 1.86, "along b": 1.9, "at 16° from c": 1.91}, "birefringence_at_long_wavelengths": 0.038, "birefringence_at_589_nm": 0.045, "abbe_number": 21, "onset_of_direct_absorption_at_1_per_μm_eV": 4.45, "onset_above_band_gap_eV": 0.1, "onset_of_direct_absorption_at_10_per_μm_eV": 4.6, "direct_absorption_at_589_nm_per_μm": 0, "efficiency_of_an_ideal_solar_cell_0.5_μm_thick_by_direct_absorption_percent": 0.0}, "ground_state": {"method": "r²SCAN", "program": "dft", "energy_above_hull_meV_per_atom": 0, "magnetic_order": "none"}, "notes_on_the_results": {"notes": ["Every transition is moved up by 1.25 eV, which makes the least direct gap 4.35 eV, as in HSE06. That is also its band gap.", "The transition across r²SCAN's least direct gap, at the zone-boundary point k = (1, 0, 0), is weak: its Kane energy 2|p|²/m is 0.04 eV, as a mean over polarisations. The first transition at that point whose mean Kane energy is 1 eV or more lies 1.41 eV higher.", "The polarisations' onsets lie close together: their spread, from where one reaches 1 per μm to where all do, is 0.07 eV.", "Up to 11 eV, the mean ε₂, smoothed, has a peak of 4.6 at 5.2 eV."]}, "run_times": {"this_property": ["HSE06 single point with band energies (34 atoms, 16 k-points, bands at 4 k-points): 76 s on 16 vCPUs (AMD EPYC).", "r²SCAN single point with independent-particle optics, 2 runs (34 atoms, 48 k-points): 34 s (1 k-point for the optics, 73 empty bands) and 6.4 min (121 empty bands) on 16 vCPUs (AMD EPYC).", "Together these used 2.2 vCPU-hours."]}}